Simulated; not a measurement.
{"formula": "Sc3CuC2", "space_group": "P6_3/mmc", "property": "Bader charges", "method": {"name": "r²SCAN, with Bader's analysis of the density", "program": "our DFT code", "known_error": "In our tests on over 100 crystals, our DFT code's and VASP's mean charges of an element differed by 0.01 e in the median, and by about 0.3 e at most, in perchlorates, where our DFT code's match a calculation with all the electrons."}, "notes": ["Sites are numbered by element in the order of the structure's list, and are given only where an element's atoms differ by 0.05 e or more.", "A Bader charge is not an oxidation state: in a salt it's usually smaller, and in an alloy it also counts how the atoms share the space.", "Our own script averages the atoms' charges, and gives any maximum of the density on a bond between two like atoms of a non-metal or metalloid to those atoms.", "Electrons between the atoms, as in an electride, count as an atom's unless the density has a maximum there."], "caution": "The crystal's structure or ground state is in some doubt; see the notes after the results.", "structure": {"cell": {"a": 3.36, "c": 18.651}, "sites": [["Sc", "2a", 0, 0, 0], ["Sc", "4f", "1/3", "2/3", 0.1335], ["Cu", "2b", 0, 0, 0.25], ["C", "4f", "1/3", "2/3", 0.5773]], "relaxed_in": "r²SCAN", "starting_structure": "a calculated one from the Open Quantum Materials Database"}, "values": {"mean_charges_e": {"Sc": 1.68, "Cu": -0.77, "C": -2.13}, "charges_of_unlike_sites_e": {"Sc1": 1.78, "Sc2": 1.63}, "mean_basin_volumes_Å3": {"Sc": 10.4, "Cu": 24.6, "C": 17.8}}, "ground_state": {"method": "r²SCAN", "program": "our DFT code", "energy_above_hull_meV_per_atom": 127, "magnetic_order": "none"}, "notes_on_the_results": {"notes": ["The remaining notes are on the crystal's structure and ground state.", "The ground state's bands, in r²SCAN, touch or overlap only slightly, and that functional can close a real gap."]}, "run_times": {"this_property": ["Our DFT code, r²SCAN single point with Bader charges (12 atoms, 675 k-points): 27 s on 4 vCPUs (Intel Xeon)."]}}